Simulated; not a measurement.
{"property": "how strain changes a point defect's energies", "host": "bcc Ta", "formula": "Ta", "defect": "Fe on a site of Ta", "symbol": "Fe_Ta", "method": "Plane-wave PAW DFT, in a supercell of 128 sites with 6×6×6 k-points, Methfessel–Paxton smearing of 0.2 eV and the defect's own symmetry, at 0 K and without vibrations, dispersion or spin–orbit coupling. It started on that site and was rattled and relaxed, and no other site was searched. PBEsol relaxed the atoms to 0.005 eV/Å without strain, and to 0.01 at each strain of the series. r²SCAN and RPBE each moved the atoms again, without strain. Each method has its own lattice and elastic constants, and its cutoff's middle is 390 eV in PBEsol, 570 eV in r²SCAN and 390 eV in RPBE. Each relaxed cell was searched for lower electronic states of that symmetry. A strained one starts from the unstrained structure and magnetic order, so another form may come lower under strain. Dipoles come from the stress less the perfect supercell's, averaged over the defect's own symmetry.", "known_error": "On about 4×4×4 k-points the main method (PBEsol, or RPBE in Fe, Co and Ni) missed 63 measured volumes of solutes and vacancies in elemental metals by just over 25% of their mean size on average, with every clear sign right, which narrowly fails a mark that was set beforehand. It was worst in iron and for both vacancies that were checked, whose contractions came out about twice the measured ones. No compound was checked. The series' departures from straight lines depend on the k-mesh, and are unsure.", "definitions": "Strain and stress are positive in tension. The conventional cell's a lies along x and its b in the plane of x and y, and tensors are listed as xx, yy, zz, yz, xz and xy. The elastic dipole is minus the formation energy's slope in the strain, with the atoms' chemical potentials fixed. The relaxation volume is that energy's slope in the pressure, where 1 Å³ is 6.24 meV/GPa. It's the crystal's change of volume at a fixed number of sites. An atom's listed neighbours are only its nearest, and may leave out bonds that are over about a tenth longer. Under biaxial strain the crystal is a film on the named plane with a free face, and under uniaxial stress a bar along the named direction with free sides, both by linear elasticity.", "notes": [], "host_crystal": {"space_group": "Im-3m", "a_b_c_Å": {"PBEsol": [3.281, 3.281, 3.281], "r²SCAN": [3.304, 3.304, 3.304], "RPBE": [3.339, 3.339, 3.339]}, "volume_per_atom_Å3": {"PBEsol": 17.65, "r²SCAN": 18.04, "RPBE": 18.61}, "bulk_modulus_GPa": {"PBEsol": 206, "r²SCAN": 201, "RPBE": 186}, "elastic_constants_in_PBEsol_GPa": {"C11": 286, "C12": 166, "C44": 77}}, "structure_in_PBEsol": {"point_group_within_0.04_Å": "m-3m", "in_words": "One Fe has 8 Ta at 2.75 Å, and lies on a site of Ta, which in the perfect crystal has 8 neighbours at a mean 2.84 Å.", "nearest_atoms_Å": ["Fe 0.00 0.00 0.00", "Ta 1.59 1.59 -1.59", "Ta -1.59 -1.59 1.59", "Ta -1.59 -1.59 -1.59", "Ta -1.59 1.59 -1.59", "Ta 1.59 1.59 1.59", "Ta 1.59 -1.59 -1.59", "Ta 1.59 -1.59 1.59", "Ta -1.59 1.59 1.59"]}, "Bader_charges_and_volumes_in_PBEsol": "Fe -0.77 e and 15.3 Å³", "elastic_dipole_eV": {"PBEsol": [-10.1, -10.1, -10.1, 0.0, 0.0, 0.0], "r²SCAN": [-8.9, -8.9, -8.9, 0.0, 0.0, 0.0], "RPBE": [-9.4, -9.4, -9.4, 0.0, 0.0, 0.0]}, "relaxation_volume_Å3": {"PBEsol": -7.8, "r²SCAN": -7.1, "RPBE": -8.1}, "slopes_of_the_formation_energy": {"meV_per_%_of_biaxial_strain": {"(1 1 0)": {"PBEsol": 97, "r²SCAN": 86, "RPBE": 93}}, "meV_per_%_of_strain_under_uniaxial_stress": {"[1 0 0]": {"PBEsol": 27, "r²SCAN": 22, "RPBE": 23}}}, "agreement_of_the_methods": "Each of the defect's volumes and slopes has 3 methods. Of the 3 that aren't close to zero, they agree on every sign, and their range is a median 12% of the largest size.", "series_in_PBEsol": {"hydrostatic_pressure": {"volume_change_%": [-1.5, 0.0, 1.5], "pressure_GPa": [3.18, 0.0, -3.0], "defect": {"change_in_formation_energy_meV": [-154, 0, 148], "mean_distance_from_Fe_to_its_8_nearest_Ta_Å": [2.735, 2.748, 2.76]}}, "biaxial_strain_on_(1 1 0)": {"strain_%": [-2.0, -1.0, 0.0, 1.0, 2.0], "stress_GPa": [-6.45, -3.11, 0.0, 2.81, 5.25], "volume_change_per_unit_strain": 0.96, "defect": {"change_in_formation_energy_meV": [-224, -105, 0, 88, 158], "mean_distance_from_Fe_to_its_8_nearest_Ta_Å": [2.73, 2.739, 2.748, 2.756, 2.763]}}, "uniaxial_stress_along_[1 0 0]": {"strain_%": [-1.0, 0.0, 1.0], "stress_GPa": [-1.66, 0.0, 1.61], "volume_change_per_unit_strain": 0.26, "defect": {"change_in_formation_energy_meV": [-27, 0, 26], "mean_distance_from_Fe_to_its_8_nearest_Ta_Å": [2.745, 2.748, 2.749]}}}, "run_times": ["PBEsol relaxation, in the DFT code (128 atoms): 376 s on 32 vCPUs (Intel Xeon).", "PBEsol relaxation and search for lower states of the perfect supercell, in the DFT code (128 atoms): 123 s on 32 vCPUs (AMD EPYC).", "PBEsol relaxation and search for lower states, in the DFT code (128 atoms): 419 s on 32 vCPUs (AMD EPYC).", "PBEsol relaxations and searches for lower states under strain of the perfect supercell, in the DFT code, 3 runs (128 atoms): 315 to 1,614 s each on 32 vCPUs (AMD EPYC).", "PBEsol relaxations and searches for lower states under strain, in the DFT code, 3 runs (128 atoms): 999 to 4,358 s each on 32 vCPUs (Intel Xeon).", "r²SCAN relaxation and search for lower states of the perfect supercell, in the DFT code (128 atoms): 367 s on 32 vCPUs (AMD EPYC).", "r²SCAN relaxation and search for lower states, in the DFT code (128 atoms): 456 s on 32 vCPUs (AMD EPYC).", "RPBE relaxation and search for lower states of the perfect supercell, in the DFT code (128 atoms): 116 s on 32 vCPUs (AMD EPYC).", "RPBE relaxation and search for lower states, in the DFT code (128 atoms): 1,245 s on 32 vCPUs (Intel Xeon)."]}